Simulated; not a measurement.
{"formula": "GeSb2Te4", "space_group": "R3m", "property": "point defect", "of": {"defect": "Te on Ge's site"}, "method": {"name": "r²SCAN+rVV10 supercell at one k-point, searched from several starting structures in PBEsol, corrected for its size, and set against HSE06's band edges", "program": "VASP 6.6.1, with our DFT code for the band edges and the permittivity, and pydefect 0.10.1 for the correction", "known_error": "This sort of defect wasn't checked systematically, but donors' levels deeper than 0.1 eV were 0.4 eV from measured ones on average, and anion vacancies' 0.6 eV; formation energies were 0.5 eV off for Schottky and Frenkel pairs, nearly all in halides, and a like calculation of neutral oxygen vacancies was 0.8 eV off."}, "notes": ["Charges from +2 to 0 were calculated, in a supercell of 49 atoms whose images lie 11.2 Å apart. There, at one mean-value k-point, away from Γ, VASP relaxed twelve defect structures with PBEsol, and then, with r²SCAN+rVV10, the best at each charge that the defect held. A relaxation stops, often at its first step in the second functional, once it is predicted to gain under 4 meV more in the first or 8 meV in the second, and that gain is counted. One that runs out of steps may have up to 50 meV left. The size correction (after Kumagai and Oba) uses a static permittivity of 34 to 156 by axis, from our DFT code's perturbation theory with r²SCAN. That functional gives this crystal a direct gap of only 0.25 eV, so the permittivity is a rough one, from a coarse k-mesh that avoids the points of high symmetry.", "Only the nearest neighbours are listed, so longer bonds may be left out.", "The remaining notes are on the crystal's structure and ground state.", "Without spin–orbit coupling, a narrow gap in r²SCAN+rVV10 of a compound of Sb, Te, Hg or Tl can be too wide as well as too narrow.", "With spin–orbit coupling a gap in r²SCAN+rVV10 is usually too narrow, so it needn't be nearer the real one than the gap without."], "caution": "Some of these results are doubtful; see the notes after them.", "structure": {"cell": {"a": 4.243, "c": 41.948}, "sites": [["Ge", "3a", 0, 0, 0], ["Sb", "3a", 0, 0, 0.1452], ["Sb", "3a", 0, 0, 0.5739], ["Te", "3a", 0, 0, 0.2821], ["Te", "3a", 0, 0, 0.4379], ["Te", "3a", 0, 0, 0.7], ["Te", "3a", 0, 0, 0.8603]], "relaxed_in": "r²SCAN+rVV10", "starting_structure": "a calculated one from the Materials Project"}, "values": {"host_band_gap_eV": 0.4, "stable_charges": [2, 0], "further_charges_may_be_stable": true, "transition_levels": [{"charges": "+2/0", "above_valence_band_eV": 0.14, "below_conduction_band_eV": 0.26}], "formation_energy_with_fermi_level_at_valence_band_top_eV": {"+2": 0.98, "+1": 1.19, "0": 1.26}, "formation_energy_with_fermi_level_in_mid_gap_eV": 1.26, "growth_for_these_energies": {"favours_the_defect": "most", "chemical_potentials_from_elements_at_0_K_eV": {"Te": -0.14, "Ge": 0.0}, "in_equilibrium_with": ["the phases into which the crystal would decompose, in its place", "elemental Ge", "solid GeSbTe₃ (structure by analogy)", "solid GeSb₆Te₁₀ (structure by analogy)"]}, "capture_of_a_carrier": {"charge_before": 1, "captures": "hole", "zero_phonon_line_eV": 0.21, "relaxation_energy_eV": 0.14, "mean_phonon_energy_meV": 9, "huang_rhys_factor": 15.1, "classical_barrier_to_nonradiative_capture_eV": 0.01, "emission_peak_if_radiative_eV": null, "emission_width_at_300_K_eV": null}}, "ground_state": {"method": "r²SCAN+rVV10", "program": "our DFT code", "energy_above_hull_meV_per_atom": 15, "magnetic_order": "none"}, "notes_on_the_results": {"notes": ["Aligned by the mean electrostatic potential, HSE06's valence-band top lies 0.05 eV below r²SCAN+rVV10's, and its conduction-band bottom 0.07 eV above r²SCAN+rVV10's, whose gap is 0.28 eV with the supercell's settings. Spin–orbit coupling is left out, and may narrow that gap by up to a few tenths of an eV. Unless it is said below, a deep level stays put while those edges move, so its depth changes by that edge's shift.", "The level (+2/0) takes more than one electron at once, but there the charge +1 lies 0.07 eV higher, so near that a negative U isn't shown.", "At a charge of +2, it has 6 Te at 2.93 to 3.35 Å, where Ge had 6 Te at 2.82 to 3.26 Å. At a charge of 0, it has 3 Te at 2.91 to 2.95 Å, where Ge had 6 Te at 2.82 to 3.26 Å (of which 3 Te are now 3.97 to 4.04 Å away), and lies 1.0 Å off the site.", "These energies put the crystal 15 meV per atom above its competing phases of other formulas, which is within the functional's error, so it is taken as level with them, which narrows the chemical potentials' range or fixes them.", "At a charge of +1 the defect can capture a hole from the valence-band top, which frees 0.21 eV. The atoms then move, by 3.5 amu^½ Å in mass-weighted distance, and give 0.14 eV to phonons, so the emission peaks at 0.07 eV. Of that relaxation, 0.04 eV is the correction for the cell's size, mostly for the ions' polarisation beyond it. The motion and its forces are only those within the cell. By the forces that set off that motion, the phonons' mean energy is 9 meV, and so the Huang–Rhys factor is 15. That makes the band 0.08 eV wide at half its height in the cold, and 0.20 eV at 300 K. The two states' parabolas cross 0.01 eV up, which is the classical barrier to capture without light. Any error in HSE06's gap passes into these energies. This capture is at the level (+2/+1), 0.21 eV above the valence-band top and 0.19 eV below the conduction-band bottom. That isn't among the levels above, since the state at a charge of +1 misses being stable by 0.07 eV where it comes nearest. In that state, with one unpaired electron and 57% of the atoms' spin on two Te, it has 6 Te at 2.92 to 3.33 Å, where Ge had 6 Te at 2.82 to 3.26 Å. Stiff modes rule the phonons' mean energy, so the Huang–Rhys factor is a lower bound. By these energies so much of what the capture frees goes to phonons that it would hardly give light, so its peak and width are only for information. In our tests in GaN, this method's emission peaks were 0.15 to 0.9 eV too low.", "No run was made at a negative charge, since the search stops where PBEsol shows no level of the defect's own for more electrons, so such a state isn't ruled out. That near the valence-band top, and at so high a charge, (+2/0) may not lie in the gap at all, given the error of the correction for the cell's size.", "The remaining notes are on the crystal's structure and ground state.", "Another structure of this formula, one from Alexandria in space group R-3m, lies 7 meV per atom below the crystal."]}, "run_times": {"this_property": ["Our DFT code, r²SCAN single point, 2 runs (7 atoms): 5 s (49 k-points) and 8 s (196 k-points) on 4 vCPUs (AMD EPYC 9R45).", "Our DFT code, r²SCAN single point with band energies, 4 runs (7 atoms): from 6 s (121 k-points, bands at 3 k-points) to 14 s (121 k-points, bands at 88 k-points) on 4 vCPUs, summing to 39 s.", "Our DFT code, HSE06 single point with band energies, 2 runs (7 atoms, 100 k-points, bands at 3 k-points): 74 to 80 s each on 16 vCPUs (AMD EPYC).", "Our DFT code, r²SCAN DFPT permittivity and Born charges with their ground state (7 atoms, 49 k-points): 4.8 min on 4 vCPUs (Intel Xeon 6975P-C).", "Our DFT code, r²SCAN DFPT Γ-point phonons with their ground state (7 atoms, 49 k-points): 14 min on 4 vCPUs (AMD EPYC 9R45).", "pydefect, finite-size charge corrections, 11 runs: 2 to 3 s each on 4 vCPUs, summing to 23 s.", "Its runs, timed or not, include those on the perfect crystal, and any on an element, but not those behind its hull of competing phases."]}}